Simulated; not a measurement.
{"formula": "BaB2S4", "space_group": "R-3c", "property": "effective masses", "method": {"name": "r²SCAN+rVV10 without spin–orbit coupling or phonons, as the bare bands' conductivity masses, averaged over each edge's carriers at 300 K", "program": "The DFT code and BoltzTraP2 26.3.1", "known_error": "In our tests against HSE06 with spin–orbit coupling, r²SCAN's mean masses were 8% off for the electrons of 12 semiconductors and 13% off for the holes of nine, which were mostly too light."}, "notes": ["A carrier's mass is the harmonic mean over directions.", "The distance to the next band is the least at one k-point, among the states within 0.1 eV of the edge.", "Values are capped at 50 mₑ. A heavier mass is only rough, and the interpolation's noise can make it far too light.", "Coordinates of k are in the reciprocal axes of the conventional cell.", "The remaining notes are on the crystal's structure and ground state.", "The gap in r²SCAN+rVV10 is typically 20 to 30% too narrow, by our tests."], "caution": "The crystal's structure or ground state is in some doubt; see the notes after the results.", "structure": {"cell": {"a": 8.822, "c": 44.863}, "sites": [["Ba", "6a", 0, 0, 0.25], ["Ba", "12c", 0, 0, 0.1506], ["B", "36f", 0.0314, 0.2129, 0.4597], ["S", "36f", 0.0332, 0.2269, 0.5422], ["S", "36f", 0.0374, 0.2796, 0.7971]], "relaxed_in": "r²SCAN+rVV10", "starting_structure": "a calculated one from the Open Quantum Materials Database"}, "values": {"electron_mass_mₑ": 2.3, "electron_masses_by_direction_mₑ": {"in the ab plane": 3.0, "along c": 1.5}, "electron_density_of_states_mass_mₑ": 3.3, "effective_density_of_conduction_states_at_300_K_per_cm3": 1.5e+20, "conduction_bottom_at": "Γ", "distance_to_the_next_conduction_band_eV": 0.0, "hole_mass_mₑ": 1.7, "hole_masses_by_direction_mₑ": {"in the ab plane": 1.1, "along c": "over 50"}, "hole_density_of_states_mass_mₑ": 5.2, "effective_density_of_valence_states_at_300_K_per_cm3": 3e+20, "valence_top_at": "near k = (0.34, 0.34, 0)", "distance_to_the_next_valence_band_eV": 0.0}, "ground_state": {"method": "r²SCAN+rVV10", "program": "dft", "energy_above_hull_meV_per_atom": 32, "magnetic_order": "none"}, "notes_on_the_results": {"notes": ["Two bands meet at the conduction bottom, to within 5 meV.", "Holes, whose edge lies at a point near k = (0.34, 0.34, 0): 1.14 mₑ in the ab plane and 96 along c, with a harmonic mean of 1.71. Their density-of-states mass, with all bands and valleys, is 5.20 mₑ. Two bands meet at the edge, to within 5 meV.", "The remaining notes are on the crystal's structure and ground state.", "The crystal lies 32 meV per atom above another structure of this formula, a measured one (COD 1510637) in space group Cc."]}, "run_times": {"this_property": ["r²SCAN+rVV10 single point with band energies, 7 runs (42 atoms, 16 k-points): from 6 s (bands at 1 k-point) to 2.5 min (bands at 320 k-points) on 16 vCPUs (AMD EPYC), summing to 7.7 min.", "BoltzTraP2, band interpolation and Boltzmann transport (42 atoms, 18 bands, 357 irreducible k-points): 6 s on 4 vCPUs (AMD EPYC).", "Together these used 2.1 vCPU-hours."]}}